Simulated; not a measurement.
{"formula": "Ti2RhPtCu2Al2", "space_group": "P-4m2", "property": "relaxed structure and formation energy", "method": {"name": "r²SCAN", "program": "dft", "known_error": "On alloys and other crystals with few anions or none in our tests, it missed measured formation enthalpies by 0.05 eV per atom and volumes by 1.5% on average. Its competing phases and elements may have used any of our builds. Put on one zero, their energies agreed within 0.13 meV per atom in nine of ten, but about one magnetic run in fifty ended in another state."}, "notes": ["A learned potential took the relaxation's first steps, and DFT finished it. No distortion of lower symmetry was looked for, except any that an order of spins or orbitals brings, so the crystal may be unstable against one.", "The values with spin–orbit coupling rest on a further run, with no atom moved. All the others leave it out.", "The hull is built from a list of measured and predicted phases of these elements, in the same method. Most of those were relaxed by a learned potential and then loosely by DFT, which in a few left the potential's cell as it was.", "In our tests the cohesive energies of 22 transition metals missed by 0.4 eV per atom on average, and a compound carries its elements' errors in proportion.", "The states at the Fermi level are averaged over about 0.1 eV.", "A label such as Cu1 counts that element's sites, in the structure's order.", "Our list of phases has no other structure of this formula, so none was compared."], "values": {"formation_energy_eV_per_atom": -0.721, "energy_above_hull_meV_per_atom": 17, "cohesive_energy_eV_per_atom": 5.15, "band_gap_eV": 0.0, "states_at_fermi_level_per_eV_per_atom": 0.68, "unenhanced_sommerfeld_coefficient_mJ_per_K2_per_mol_of_atoms": 1.61, "density_g_per_cm3": 8.49, "volume_Å3_per_atom": 14.05, "magnetic_order": "none", "formation_energy_with_spin_orbit_eV_per_atom": -0.719, "band_gap_with_spin_orbit_eV": 0.0, "states_at_fermi_level_with_spin_orbit_per_eV_per_atom": 0.68, "dimensions_of_bonding": 3, "is_polar": false, "nearest_neighbours_Å": {"Cu–Al": 2.62, "Rh–Al": 2.62, "Ti–Cu": 2.62, "Ti–Rh": 2.62, "Pt–Al": 2.64}, "neighbours": {"Ti": "2 Rh at 2.62 Å, 4 Cu (2 at 2.62 and 2 at 2.65 Å), 2 Pt at 2.65 Å and 6 Al (1 at 3.00, 4 at 3.04 and 1 at 3.09 Å)", "Rh": "4 Ti at 2.62 Å, 4 Al at 2.62 Å and 6 Cu at 3.04 Å", "Pt": "4 Al at 2.64 Å, 4 Ti at 2.65 Å and 6 Cu at 3.04 Å", "Cu1": "4 Ti at 2.62 Å, 4 Al at 2.62 Å, 4 Rh at 3.04 Å and 2 Pt at 3.04 Å", "Cu2": "4 Al at 2.64 Å, 4 Ti at 2.65 Å, 4 Pt at 3.04 Å and 2 Rh at 3.04 Å", "Al": "2 Rh at 2.62 Å, 4 Cu (2 at 2.62 and 2 at 2.64 Å), 2 Pt at 2.64 Å and 6 Ti (1 at 3.00, 4 at 3.04 and 1 at 3.09 Å)"}, "lowest_mixture_of_other_formulas": [{"formula": "TiPtCuAl", "space_group": "F-43m", "share_of_atoms": 0.5, "formation_energy_eV_per_atom": -0.77, "structure_is_from": "OQMD"}, {"formula": "Cu2TiAl", "space_group": "Fm-3m", "share_of_atoms": 0.25, "formation_energy_eV_per_atom": -0.337, "structure_is_from": "the Materials Project"}, {"formula": "Rh2TiAl", "space_group": "I4/mmm", "share_of_atoms": 0.25, "formation_energy_eV_per_atom": -1.077, "structure_is_from": "OQMD"}], "energy_above_that_mixture_meV_per_atom": 17}, "structure": {"cell": {"a": 4.297, "c": 6.087}, "sites": [["Ti", "2g", 0, 0.5, 0.2459], ["Rh", "1a", 0, 0, 0], ["Pt", "1c", 0.5, 0.5, 0.5], ["Cu", "1b", 0.5, 0.5, 0], ["Cu", "1d", 0, 0, 0.5], ["Al", "2g", 0, 0.5, 0.753]], "relaxed_in": "r²SCAN", "before_relaxation": {"source": "a calculated one from the Open Quantum Materials Database", "space_group": "P-4m2", "cell": {"a": 4.321, "c": 6.116}, "sites": [["Ti", "2g", 0, 0.5, 0.2461], ["Rh", "1a", 0, 0, 0], ["Pt", "1c", 0.5, 0.5, 0.5], ["Cu", "1b", 0.5, 0.5, 0], ["Cu", "1d", 0, 0, 0.5], ["Al", "2g", 0, 0.5, 0.7538]]}}, "notes_on_the_results": {"notes": ["The formation energy is relative to ω-Ti (lower in r²SCAN than its usual form), fcc Rh, fcc Pt, fcc Cu and fcc Al.", "No lower state came from starting with parallel or opposed spins."]}, "run_times": {"relaxation_and_ground_state": ["The learned potential PET-MAD, first guess at the structure, which DFT may not use (8 atoms): 8 s on 4 vCPUs (AMD EPYC).", "r²SCAN single point, 11 runs: from 9 s (8 atoms, 256 k-points, light settings) to 39 s (16 atoms, 128 k-points, spin-polarised, light settings) on 4 vCPUs (AMD EPYC), summing to 4.0 min.", "r²SCAN relaxation (8 atoms, 360 k-points, 4 steps): 17 s on 4 vCPUs (AMD EPYC).", "r²SCAN single point with band energies (8 atoms, 392 k-points, bands at 193 k-points): 28 s on 4 vCPUs (AMD EPYC).", "r²SCAN single point with density of states (8 atoms, 245 k-points, 1,960-point k-mesh for the density of states): 17 s on 4 vCPUs (AMD EPYC).", "r²SCAN+SOC single point with density of states (8 atoms, 245 k-points, 1,960-point k-mesh for the density of states): 29 s on 16 vCPUs (AMD EPYC).", "Together these used 28 vCPU-minutes."]}}